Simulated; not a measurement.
{"formula": "Ta2CTe2", "space_group": "R-3m", "property": "optical response and colour of a metal", "method": {"name": "r²SCAN+rVV10", "program": "dft", "known_error": "In our tests on 21 metals, its reflectance near 633 nm missed the measured one by 4 percentage points in the median, but by 19 to 28 in copper, TiN and AuAl₂, and in an earlier test by 38 in VN."}, "notes": ["The spectrum is that of independent particles, without local fields or spin–orbit coupling. The free electrons' damping isn't calculated, but taken as 0.1 eV. The transitions between bands are smeared by 0.1 eV, and their lifetimes, which would smooth peaks and dips, are left out.", "A reflectance is a flat surface's at normal incidence, and the colour is that of its mirror reflection in daylight. They and ε are means over polarisations. The film is free-standing and has that mean ε, and the sunlight is AM1.5G. The sphere is far smaller than the wavelength, and a value for a range is a mean over photon energy. The dip is the lowest clear local minimum from 390 to 750 nm, and its place is only rough.", "Local fields would change ε most for light polarised perpendicular to its layers.", "The lowest plasmon is taken as the first energy at which ε₁ rises through zero with an ε₂ under 2, or under 5 if that zero is sharp. The strongest peak of energy loss can lie far higher. Over 8 eV ε₁ often grazes zero, so the plasmon can be many eV wide, and another zero could have counted. Its energy hasn't been tested against measurement."], "structure": {"cell": {"a": 3.42, "c": 29.803}, "sites": [["Ta", "6c", 0, 0, 0.3701], ["C", "3a", 0, 0, 0], ["Te", "6c", 0, 0, 0.2292]], "relaxed_in": "r²SCAN+rVV10", "starting_structure": "a guess, made by putting other elements into another crystal's structure, and relaxing or resizing it with learned potentials"}, "values": {"unscreened_plasma_energy_of_free_electrons_eV": 2.56, "least_unscreened_plasma_energy_over_polarisations_eV": 0.76, "polarisation_of_plasmon_and_onset": "across c", "lowest_plasmon_eV": 20.07, "interband_onset_eV": null, "reflectance_percent": {"450 nm": 46, "550 nm": 33, "633 nm": 46, "650 nm": 48}, "permittivity_at_633_nm": {"ε1": 5.0, "ε2": 10}, "dip_in_reflectance": {"wavelength_nm": 570, "reflectance_percent": 32}, "interband_ε2": {"0.5 eV": 30, "0.75 eV": 24, "1 eV": 23, "1.25 eV": 19, "1.5 eV": 21, "2 eV": 9.7, "3 eV": 15, "5 eV": 10}, "colour_CIELAB": {"L*": 67, "a*": 9, "b*": -10, "C*": 13}, "sunlight_absorbed_by_an_opaque_piece_percent": 52, "daylight_through_a_10_nm_film_percent": 42, "width_of_hyperbolic_range_eV": 0.0, "absorption_of_a_small_sphere_in_water_um2_per_um3": {"400 to 700 nm": 12, "700 to 1350 nm": 4.3}, "mean_interband_ε2_from_800_to_2500_nm": 22}, "ground_state": {"method": "r²SCAN+rVV10", "program": "dft", "energy_above_hull_meV_per_atom": 9, "magnetic_order": "none"}, "notes_on_the_results": {"notes": ["The free electrons' plasma energy is 2.56 eV (3.1 across c and 0.8 along c). The plasmon is given for light polarised across c, where the crystal conducts best. That polarisation's ε₁ first rises through zero at 0.69 eV, but with an ε₂ of 38 that is too damped to count as a plasmon. The lowest zero that is sharp, or has little loss, is the plasmon at 20.07 eV.", "Up to 8 eV, the mean ε₂ of the transitions between bands has local peaks of 17 at 2.8 eV, 17 at 3.6 eV and 11 at 7.3 eV. For light polarised across c, the ε₂ of the transitions between bands is already over 1 at 0.3 eV, the lowest energy that is looked at, so no onset is given. A clear window, in which it stays under 1 just above the plasmon, is looked for only where the plasmon lies under 5 eV.", "At 633 nm, by axis, ε is −2.0 + 9.3i across c and 19 + 12i along c.", "Between 0.5 and 5 eV, a small sphere of it in water absorbs with its most prominent peak at 2.03 eV, where its cross-section for each volume is 17 μm² per μm³ and ε is −0.29 + 7.9i for the polarisation that absorbs most. By 5 eV that cross-section has risen further, to 42. The sphere's plasmon needs ε₁ near −3.5 and a small ε₂.", "From 3.70 eV to 4.37 eV, ε₁ is negative for one polarisation and positive for another, and that is the widest of several such stretches. But to count as hyperbolic it has to be larger in size than ε₂ in both, and no such range is 0.05 eV wide. Within that stretch it comes nearest at 3.92 eV, where ε is 3.1 + 13i across c and −3.5 + 15i along c.", "The remaining notes are on the crystal's structure and ground state.", "The crystal lies 9 meV per atom above another structure of this formula, one built by analogy with a form of Ta₂CS₂, in space group P-3m1."]}, "run_times": {"this_property": ["r²SCAN+rVV10 single point with independent-particle optics (5 atoms, 675 k-points, 72 bands, k·p interpolation between the k-points): 48 s on 4 vCPUs (Intel Xeon)."]}}